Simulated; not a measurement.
{"formula": "ZrNb2Al", "space_group": "Cmcm", "property": "plasma frequency and Fermi velocity", "method": {"name": "r²SCAN", "program": "The DFT code and BoltzTraP2 26.3.1", "known_error": "In our tests on 28 metals, its plasma frequencies missed the measured ones by 13% in the median and were mostly too high, most of all in the magnets Fe and FeSn, at 1.7 and 2.6 times the measured."}, "notes": ["BoltzTraP2 interpolated the bands from 1656 irreducible k-points. The sums over the Fermi surface are at 300 K, without spin–orbit coupling. The plasma frequency is Drude's, unscreened. All electrons are taken to have one mean free path λ, which isn't calculated. Correlations that make electrons heavier are left out."], "values": {"plasma_frequency_eV": 4.48, "rms_fermi_velocity_1e5_m_per_s": 3.73, "resistivity_times_mean_free_path_1e-16_ohm_m2": 10.1, "lowest_plasma_frequency_eV": 3.01, "highest_plasma_frequency_eV": 5.92, "resistivity_times_mean_free_path_along_best_axis_1e-16_ohm_m2": 5.88, "resistivity_times_mean_free_path_along_worst_axis_1e-16_ohm_m2": 19.5}, "structure": {"cell": {"a": 4.286, "b": 20.581, "c": 3.453}, "sites": [["Zr", "4c", 0, 0.1973, 0.25], ["Nb", "4c", 0, 0.5569, 0.25], ["Nb", "4c", 0, 0.9375, 0.25], ["Al", "4c", 0, 0.339, 0.25]], "relaxed_in": "r²SCAN", "starting_structure": "a calculated one from the Alexandria database"}, "ground_state": {"method": "r²SCAN", "program": "dft", "energy_above_hull_meV_per_atom": 65, "magnetic_order": "none"}, "notes_on_the_results": {"notes": ["The plasma frequency is 5.92 eV along c, 4.00 along a and 3.01 along b, with a root mean square of 4.48. On their own k-mesh, these sums have 1.05 states per eV and atom at the Fermi level.", "The resistivity times λ is 5.88 × 10⁻¹⁶ Ω m² along c, 13.0 along a and 19.5 along b, with a harmonic mean of 10.1."]}, "run_times": {"this_property": ["r²SCAN single point with band energies (8 atoms, 280 k-points, bands at 102 k-points): 16 s on 4 vCPUs (AMD EPYC).", "r²SCAN single point with band energies, 6 runs (8 atoms, 280 k-points): from 8 s (bands at 264 k-points) to 20 s (bands at 1,656 k-points) on 16 vCPUs (AMD EPYC), summing to 72 s.", "BoltzTraP2, band interpolation and Boltzmann transport, 4 runs (8 atoms, 9 bands): from 5 s (102 irreducible k-points) to 18 s (1,656 irreducible k-points) on 4 vCPUs (AMD EPYC), summing to 36 s.", "Together these used 23 vCPU-minutes."]}}